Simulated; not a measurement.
{"series": "Wet etching by peracetic acid, as an oxidant, with 3 further water molecules: Ge–GeH₃, with OH or GeH₃ on the centre", "what_changes": "the number of GeH₃ groups on the centre", "about": "These values are gathered from the members' own records, and the series may have further members that aren't given here. A pair of members is compared in the methods that have both. The methods disagree on it if two put it in opposite orders, each by more than any stated margin, and it's otherwise too close to tell if one is within that margin. Signs are counted likewise. A percentage is null where the mean size is within the margin. Agreement between methods doesn't show that they're right.", "quantities": [{"quantity": "the free-energy barrier at 25 °C, in kJ/mol, as the largest rise from the separate reactants, their complex or an intermediate", "methods_and_checks": ["Each cluster is a free molecule, whose name gives the bond that breaks after a dash, or as atoms 1 and 2 of its SMILES, and one step's rate isn't a film's etch rate. The functionals' values are def2-TZVPD single points by PySCF 2.15.1, in SMD water unless another continuum is named, on B3LYP-D4's structures, which a learned potential proposed, and with B3LYP-D4's vibrations. Any CCSD(T) is Psi4 1.11's DLPNO, with MP2's correction to the basis limit and ωB97M-V's solvation. The separate reactants are the cluster alone, and the etchant with its waters, each at 1 mol/L but for water, which is pure. Every method's barrier is along the path whose top is the lowest found by ωB97M-V, though it may start from a minimum beside that path, and every method's highest free energy is on that same path, which needn't be the lowest by the other methods. These calculations missed their check against measurements. ωB97M-V's barriers are 13 kJ/mol (17%) off on average for molecules in water, and order 49 of 53 clearly different pairs rightly, but its differences are about as far off as the measured ones are large. Against films' etch rates it's 27 kJ/mol (30%) off for Si, Ge and their compounds, and 44 (54%) too low for metals' oxides. It orders only 24 of 35 clear pairs of films rightly, and wrongly makes nitride faster than silica in dilute HF, and Ge slower than Si in H₂O₂.", "In our oxidations by peroxides, ωB97M-V is on average 14 kJ/mol (about 12% of the barrier) above CCSD(T) at 100 highest saddles whose O–O is over 1.7 Å, by up to 49, but on average level with it at 292 shorter ones. So a barrier with a long O–O is probably too high, and its choice between two mechanisms with unlike O–O lengths is unreliable.", "The products' complex is the lowest oxidised form that was found, which may lie further steps beyond the last saddle."], "members": [{"member": "Ge(OH)₃–GeH₃", "note": "Oxidation in several steps.", "ωB97M-V": 120.5, "PBE0-D3(BJ)": 99.2, "r²SCAN-D4": 65.3, "LC-ωPBE-D3(BJ)": 142.4, "ωB97M-V in C-PCM": 127.3}, {"member": "Ge(GeH₃)(OH)₂–GeH₃", "note": "Oxidation in several steps. Its record lists a doubt.", "ωB97M-V": 102.5, "PBE0-D3(BJ)": 83.9, "r²SCAN-D4": 64.7, "LC-ωPBE-D3(BJ)": 126.4, "ωB97M-V in C-PCM": 110.1}, {"member": "Ge(GeH₃)₂(OH)–GeH₃", "note": "Oxidation in one step. Its record lists a doubt.", "ωB97M-V": 119.4, "PBE0-D3(BJ)": 107.1, "r²SCAN-D4": 79.6, "LC-ωPBE-D3(BJ)": 140.2, "ωB97M-V in C-PCM": 123.7}, {"member": "Ge(GeH₃)₃–GeH₃", "note": "Oxidation in one step. Its record lists a doubt.", "ωB97M-V": 150.0, "PBE0-D3(BJ)": 130.0, "r²SCAN-D4": 94.1, "LC-ωPBE-D3(BJ)": 176.0, "ωB97M-V in C-PCM": 173.4}], "agreement": {"margin": 4.0, "all methods": {"on_each_member's_sign": {"agree": 4, "disagree": 0}, "on_each_pair's_order": {"agree": 4, "disagree": 0, "too_close_to_tell": 2}}, "PBE0-D3(BJ) against ωB97M-V": {"on_each_member's_sign": {"agree": 4, "disagree": 0}, "on_each_pair's_order": {"agree": 5, "disagree": 0, "too_close_to_tell": 1}, "mean_difference": -18.1, "mean_absolute_difference_as_percent_of_the_mean_size": 14.7, "mean_absolute_difference_in_changes_between_members_as_percent_of_their_mean_size": 19.8}, "r²SCAN-D4 against ωB97M-V": {"on_each_member's_sign": {"agree": 4, "disagree": 0}, "on_each_pair's_order": {"agree": 4, "disagree": 0, "too_close_to_tell": 2}, "mean_difference": -47.2, "mean_absolute_difference_as_percent_of_the_mean_size": 38.3, "mean_absolute_difference_in_changes_between_members_as_percent_of_their_mean_size": 48.5}, "LC-ωPBE-D3(BJ) against ωB97M-V": {"on_each_member's_sign": {"agree": 4, "disagree": 0}, "on_each_pair's_order": {"agree": 5, "disagree": 0, "too_close_to_tell": 1}, "mean_difference": 23.1, "mean_absolute_difference_as_percent_of_the_mean_size": 18.8, "mean_absolute_difference_in_changes_between_members_as_percent_of_their_mean_size": 12.3}, "ωB97M-V in C-PCM against ωB97M-V": {"on_each_member's_sign": {"agree": 4, "disagree": 0}, "on_each_pair's_order": {"agree": 5, "disagree": 0, "too_close_to_tell": 1}, "mean_difference": 10.5, "mean_absolute_difference_as_percent_of_the_mean_size": 8.5, "mean_absolute_difference_in_changes_between_members_as_percent_of_their_mean_size": 40.5}}}, {"quantity": "the path's highest free energy above the separate reactants at 25 °C, in kJ/mol", "methods_and_checks": ["Each cluster is a free molecule, whose name gives the bond that breaks after a dash, or as atoms 1 and 2 of its SMILES, and one step's rate isn't a film's etch rate. The functionals' values are def2-TZVPD single points by PySCF 2.15.1, in SMD water unless another continuum is named, on B3LYP-D4's structures, which a learned potential proposed, and with B3LYP-D4's vibrations. Any CCSD(T) is Psi4 1.11's DLPNO, with MP2's correction to the basis limit and ωB97M-V's solvation. The separate reactants are the cluster alone, and the etchant with its waters, each at 1 mol/L but for water, which is pure. Every method's barrier is along the path whose top is the lowest found by ωB97M-V, though it may start from a minimum beside that path, and every method's highest free energy is on that same path, which needn't be the lowest by the other methods. These calculations missed their check against measurements. ωB97M-V's barriers are 13 kJ/mol (17%) off on average for molecules in water, and order 49 of 53 clearly different pairs rightly, but its differences are about as far off as the measured ones are large. Against films' etch rates it's 27 kJ/mol (30%) off for Si, Ge and their compounds, and 44 (54%) too low for metals' oxides. It orders only 24 of 35 clear pairs of films rightly, and wrongly makes nitride faster than silica in dilute HF, and Ge slower than Si in H₂O₂.", "In our oxidations by peroxides, ωB97M-V is on average 14 kJ/mol (about 12% of the barrier) above CCSD(T) at 100 highest saddles whose O–O is over 1.7 Å, by up to 49, but on average level with it at 292 shorter ones. So a barrier with a long O–O is probably too high, and its choice between two mechanisms with unlike O–O lengths is unreliable.", "The products' complex is the lowest oxidised form that was found, which may lie further steps beyond the last saddle."], "members": [{"member": "Ge(OH)₃–GeH₃", "ωB97M-V": 120.5, "PBE0-D3(BJ)": 99.2, "r²SCAN-D4": 65.3, "LC-ωPBE-D3(BJ)": 142.4, "ωB97M-V in C-PCM": 127.3}, {"member": "Ge(GeH₃)(OH)₂–GeH₃", "ωB97M-V": 102.5, "PBE0-D3(BJ)": 83.9, "r²SCAN-D4": 64.7, "LC-ωPBE-D3(BJ)": 126.4, "ωB97M-V in C-PCM": 110.1}, {"member": "Ge(GeH₃)₂(OH)–GeH₃", "ωB97M-V": 119.4, "PBE0-D3(BJ)": 107.1, "r²SCAN-D4": 79.6, "LC-ωPBE-D3(BJ)": 140.2, "ωB97M-V in C-PCM": 123.7}, {"member": "Ge(GeH₃)₃–GeH₃", "ωB97M-V": 150.0, "PBE0-D3(BJ)": 130.0, "r²SCAN-D4": 94.1, "LC-ωPBE-D3(BJ)": 176.0, "ωB97M-V in C-PCM": 173.4}], "agreement": {"margin": 4.0, "all methods": {"on_each_member's_sign": {"agree": 4, "disagree": 0}, "on_each_pair's_order": {"agree": 4, "disagree": 0, "too_close_to_tell": 2}}, "PBE0-D3(BJ) against ωB97M-V": {"on_each_member's_sign": {"agree": 4, "disagree": 0}, "on_each_pair's_order": {"agree": 5, "disagree": 0, "too_close_to_tell": 1}, "mean_difference": -18.1, "mean_absolute_difference_as_percent_of_the_mean_size": 14.7, "mean_absolute_difference_in_changes_between_members_as_percent_of_their_mean_size": 19.8}, "r²SCAN-D4 against ωB97M-V": {"on_each_member's_sign": {"agree": 4, "disagree": 0}, "on_each_pair's_order": {"agree": 4, "disagree": 0, "too_close_to_tell": 2}, "mean_difference": -47.2, "mean_absolute_difference_as_percent_of_the_mean_size": 38.3, "mean_absolute_difference_in_changes_between_members_as_percent_of_their_mean_size": 48.5}, "LC-ωPBE-D3(BJ) against ωB97M-V": {"on_each_member's_sign": {"agree": 4, "disagree": 0}, "on_each_pair's_order": {"agree": 5, "disagree": 0, "too_close_to_tell": 1}, "mean_difference": 23.1, "mean_absolute_difference_as_percent_of_the_mean_size": 18.8, "mean_absolute_difference_in_changes_between_members_as_percent_of_their_mean_size": 12.3}, "ωB97M-V in C-PCM against ωB97M-V": {"on_each_member's_sign": {"agree": 4, "disagree": 0}, "on_each_pair's_order": {"agree": 5, "disagree": 0, "too_close_to_tell": 1}, "mean_difference": 10.5, "mean_absolute_difference_as_percent_of_the_mean_size": 8.5, "mean_absolute_difference_in_changes_between_members_as_percent_of_their_mean_size": 40.5}}}, {"quantity": "the free energy of the whole reaction with the neutral reagent, between separate molecules with no explicit water at 25 °C, in kJ/mol", "methods_and_checks": ["Each cluster is a free molecule, whose name gives the bond that breaks after a dash, or as atoms 1 and 2 of its SMILES, and one step's rate isn't a film's etch rate. The functionals' values are def2-TZVPD single points by PySCF 2.15.1, in SMD water unless another continuum is named, on B3LYP-D4's structures, which a learned potential proposed, and with B3LYP-D4's vibrations. Any CCSD(T) is Psi4 1.11's DLPNO, with MP2's correction to the basis limit and ωB97M-V's solvation. The separate reactants are the cluster alone, and the etchant with its waters, each at 1 mol/L but for water, which is pure.", "Against eight measured equilibria, ωB97M-V's net reactions are 28 kJ/mol (109%) too favourable for the four in which HF replaces a borate's OH, and 6 (47%) off on average for the rest."], "members": [{"member": "Ge(OH)₃–GeH₃", "ωB97M-V": -367.4, "PBE0-D3(BJ)": -349.6, "r²SCAN-D4": -352.5, "LC-ωPBE-D3(BJ)": -369.4, "CCSD(T)": -373.3, "ωB97M-V in C-PCM": -369.0}, {"member": "Ge(GeH₃)(OH)₂–GeH₃", "ωB97M-V": -381.5, "PBE0-D3(BJ)": -363.2, "r²SCAN-D4": -367.1, "LC-ωPBE-D3(BJ)": -381.4, "CCSD(T)": -386.4, "ωB97M-V in C-PCM": -375.4}, {"member": "Ge(GeH₃)₂(OH)–GeH₃", "ωB97M-V": -367.2, "PBE0-D3(BJ)": -347.2, "r²SCAN-D4": -351.0, "LC-ωPBE-D3(BJ)": -365.9, "CCSD(T)": -369.4, "ωB97M-V in C-PCM": -359.8}, {"member": "Ge(GeH₃)₃–GeH₃", "ωB97M-V": -332.3, "PBE0-D3(BJ)": -313.3, "r²SCAN-D4": -316.9, "LC-ωPBE-D3(BJ)": -330.0, "ωB97M-V in C-PCM": -323.9}], "agreement": {"margin": 4.0, "all methods": {"on_each_member's_sign": {"agree": 4, "disagree": 0}, "on_each_pair's_order": {"agree": 5, "disagree": 0, "too_close_to_tell": 1}}, "PBE0-D3(BJ) against ωB97M-V": {"on_each_member's_sign": {"agree": 4, "disagree": 0}, "on_each_pair's_order": {"agree": 5, "disagree": 0, "too_close_to_tell": 1}, "mean_difference": 18.8, "mean_absolute_difference_as_percent_of_the_mean_size": 5.2, "mean_absolute_difference_in_changes_between_members_as_percent_of_their_mean_size": 4.9}, "r²SCAN-D4 against ωB97M-V": {"on_each_member's_sign": {"agree": 4, "disagree": 0}, "on_each_pair's_order": {"agree": 5, "disagree": 0, "too_close_to_tell": 1}, "mean_difference": 15.2, "mean_absolute_difference_as_percent_of_the_mean_size": 4.2, "mean_absolute_difference_in_changes_between_members_as_percent_of_their_mean_size": 4.0}, "LC-ωPBE-D3(BJ) against ωB97M-V": {"on_each_member's_sign": {"agree": 4, "disagree": 0}, "on_each_pair's_order": {"agree": 5, "disagree": 0, "too_close_to_tell": 1}, "mean_difference": 0.425, "mean_absolute_difference_as_percent_of_the_mean_size": 0.4, "mean_absolute_difference_in_changes_between_members_as_percent_of_their_mean_size": 9.5}, "ωB97M-V in C-PCM against ωB97M-V": {"on_each_member's_sign": {"agree": 4, "disagree": 0}, "on_each_pair's_order": {"agree": 5, "disagree": 0, "too_close_to_tell": 1}, "mean_difference": 5.08, "mean_absolute_difference_as_percent_of_the_mean_size": 1.6, "mean_absolute_difference_in_changes_between_members_as_percent_of_their_mean_size": 21.2}, "CCSD(T) against ωB97M-V": {"on_each_member's_sign": {"agree": 3, "disagree": 0}, "on_each_pair's_order": {"agree": 2, "disagree": 0, "too_close_to_tell": 1}, "mean_difference": -4.33, "mean_absolute_difference_as_percent_of_the_mean_size": 1.2, "mean_absolute_difference_in_changes_between_members_as_percent_of_their_mean_size": 25.9}}}]}